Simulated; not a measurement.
{"formula": "FeAs2", "space_group": "Pnnm", "property": "point defect", "of": {"defect": "Si on As's site"}, "method": {"name": "HSE06 supercell at one k-point, with the atoms held where r²SCAN left them after a search in PBEsol, and corrected for its size", "program": "VASP 6.6.1, with our DFT code for the band gap and the permittivities, and pydefect 0.10.1 for the correction"}, "notes": ["Charges from +3 to −1 were calculated, in a supercell of 48 atoms whose images lie 9.8 Å apart. There, at one mean-value k-point, away from Γ, VASP relaxed 15 defect structures with PBEsol, and then, with r²SCAN, the best at each charge that the defect held. A relaxation stops, often at its first step in the second functional, once it is predicted to gain under 4 meV more in the first or 8 meV in the second, and that gain is counted. One that runs out of steps may have up to 50 meV left. The size correction (after Kumagai and Oba) uses a static permittivity of 31 to 42 by axis.", "Only the nearest neighbours are listed, so longer bonds may be left out.", "HSE06 may make the gap of a non-magnetic compound of Fe far too wide, as it does pyrite's by over 1 eV, so levels may lie nearer one edge or both than is given."], "caution": "Some of these results are doubtful; see the notes after them.", "structure": {"cell": {"a": 5.25, "b": 5.966, "c": 2.873}, "sites": [["Fe", "2a", 0, 0, 0], ["As", "4g", 0.1787, 0.363, 0]], "relaxed_in": "r²SCAN", "starting_structure": "a measured one from the Crystallography Open Database"}, "values": {"host_band_gap_eV": 1.31}, "ground_state": {"method": "r²SCAN", "program": "our DFT code", "energy_above_hull_meV_per_atom": 0, "magnetic_order": "none"}, "notes_on_the_results": {"notes": ["VASP then ran HSE06 on three of the defect's structures and on the perfect cell, with the atoms held. Those are the states that were stable in r²SCAN or might become so, and the hybrid hasn't tested any other charge. The valence-band top is the perfect cell's highest level, moved by r²SCAN's step from its k-point to the true top, and the gap of 1.3 eV is HSE06's by our DFT code.", "As the Fermi level rises through the gap, the defect's charge seems to go from +2 to +1, then 0, then −1. (+2/+1) isn't settled: at a charge of +1, a further electron may well be held like the one before it, but this method can't show by how much. (+1/0) isn't settled: at a charge of +1, a further electron may well be held like the one before it, but this method can't show by how much. (0/−1) isn't settled: at a charge of 0, a further electron may well be held like the one before it, but this method can't show by how much. The charge of −1 may not be stable at all, since the state at a charge of 0 may lie lower.", "Counting from the valence-band top, the study from r²SCAN's energies, in the same gap, has (+2/−1) unsettled at 0.41 eV.", "At a charge of −1, it has 3 Fe at 2.33 to 2.37 Å and 3 As at 2.43 to 2.83 Å, where As had 3 Fe at 2.36 Å and 3 As at 2.49 to 2.87 Å. At a charge of +2, with one unpaired electron, it has 3 Fe at 2.25 to 2.32 Å and 2 As at 2.84 Å, where As had 3 Fe at 2.36 Å and 3 As at 2.49 to 2.87 Å (of which 1 As is now 3.16 Å away), and lies 0.4 Å off the site.", "At a charge of +2, HSE06 leaves a force of 1.0 eV/Å, net of any in the perfect cell, on an atom, so that state might gain up to some tenths of an eV by relaxing.", "At a charge of +2 the host's own atoms have taken moments in the hybrid, which the runs without spin lack. That can make it far too stable, so these levels and energies can't be trusted. Not every starting structure settled in the search for a distortion that traps a hole at a charge of −1, so a lower state at a charge of 0 may have been missed.", "These further numbers aren't settled. By HSE06's own states, at +2, +1 and −1, (+2/−1) lies 0.03 eV below the conduction-band bottom, and (+2/+1) lies 1.76 eV inside the conduction band.", "The remaining notes are on the crystal's structure and ground state.", "At its size, the gap in r²SCAN is typically 20 to 40% too narrow, by our tests, and can be under half the real one."], "on_the_method": {"known_error": "Only two deep acceptors' levels were checked, which were 0.06 and 0.13 eV deeper than measured."}}, "run_times": {"this_property": ["Our DFT code, r²SCAN single point (6 atoms, 108 k-points): 5 s on 4 vCPUs (AMD EPYC).", "Our DFT code, HSE06 single point with band energies (6 atoms, 250 k-points, bands at 5 k-points): 1.9 min on 16 vCPUs (AMD EPYC).", "Our DFT code, r²SCAN single point with band energies (6 atoms, 250 k-points, bands at 4 k-points): 8 s on 4 vCPUs (AMD EPYC).", "Our DFT code, r²SCAN DFPT Γ-point phonons, permittivity and Born charges with their ground state (6 atoms, 440 k-points, further k-points of its own for the field's response): 33 s on 16 vCPUs (AMD EPYC).", "pydefect, finite-size charge corrections, 19 runs: 2 to 3 s each on 4 vCPUs, summing to 44 s.", "Its runs, timed or not, include those on the perfect crystal, and the semilocal search for the defect's structures."]}}